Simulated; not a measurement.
{"formula": "Ba3AuZn3", "space_group": "C2/m", "property": "Bader charges", "method": {"name": "r²SCAN, with Bader's analysis of the density", "program": "our DFT code", "known_error": "In our tests on over 100 crystals, our DFT code's and VASP's mean charges of an element differed by 0.01 e in the median, and by about 0.3 e at most, in perchlorates, where our DFT code's match a calculation with all the electrons."}, "notes": ["Sites are numbered by element in the order of the structure's list, and are given only where an element's atoms differ by 0.05 e or more.", "A Bader charge is not an oxidation state: in a salt it's usually smaller, and in an alloy it also counts how the atoms share the space.", "Our own script averages the atoms' charges, and gives any maximum of the density on a bond between two like atoms of a non-metal or metalloid to those atoms.", "Electrons between the atoms, as in an electride, count as an atom's unless the density has a maximum there.", "The values leave out spin–orbit coupling."], "structure": {"cell": {"a": 11.939, "b": 4.687, "c": 16.608, "beta": 108.68}, "sites": [["Ba", "4i", 0.0237, 0, 0.3933], ["Ba", "4i", 0.1083, 0, 0.9213], ["Ba", "4i", 0.2475, 0, 0.2384], ["Au", "4i", 0.2687, 0, 0.6108], ["Zn", "4i", 0.3227, 0, 0.4603], ["Zn", "4i", 0.4112, 0, 0.9213], ["Zn", "4i", 0.451, 0, 0.7641]], "relaxed_in": "r²SCAN", "starting_structure": "a calculated one from the Alexandria database"}, "values": {"mean_charges_e": {"Ba": 1.07, "Au": -1.24, "Zn": -0.66}, "charges_of_unlike_sites_e": {"Ba1": 1.16, "Ba2": 0.99, "Ba3": 1.07, "Zn1": -0.17, "Zn2": -1.0, "Zn3": -0.81}, "mean_basin_volumes_Å3": {"Ba": 32.5, "Au": 31.6, "Zn": 30.4}}, "ground_state": {"method": "r²SCAN", "program": "our DFT code", "energy_above_hull_meV_per_atom": 50, "magnetic_order": "none"}, "run_times": {"this_property": ["Our DFT code, r²SCAN single point with Bader charges (14 atoms, 225 k-points): 16 s on 16 vCPUs (AMD EPYC)."]}}